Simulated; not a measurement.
{"film": "amorphous InGaZnO₄", "defect": "two H in an oxygen vacancy", "method": "Plane-wave PAW DFT in VASP 6.6.1, with the potentials In_d, Ga_d_GW, Zn, O and H, at 450 eV, in a periodic amorphous cell of about 72 metal atoms, made self-consistent at the one k-point (¼, ¼, ¼). Each run begins with a rough one in PBEsol, which in a charged cell gives a BRMIX warning, as it starts from neutral atoms. Every run is a single point at a structure that r²SCAN relaxed in our DFT code, in a cell that a learned potential had quenched. A defect's structure is a minimum from a search about one site. It needn't be the lowest there, nor its charge the stable one. The cell has one defect for about 100 O, and a uniform background cancels any charge. Its O are matched to the perfect film's by the least movement, which also names any vacant site, and a distance from the defect is from the nearest of that site and its H. r²SCAN and LAK are meta-GGAs, and HSE06 is a screened hybrid. A quadrupole coupling, as NMR sees it, is C_Q = eQV_zz/h, where V_zz is the largest principal value in size of the electric field gradient at the nucleus, with the atoms at rest and no spin. η is that tensor's asymmetry, from 0 to 1, and near 1 the sign of C_Q means little. Q is 2.85783 for ²H, −25.58 for ¹⁷O, 772 for ¹¹⁵In, 107 for ⁷¹Ga and 122 for ⁶⁷Zn, in mb (Pyykkö, Mol. Phys. 116, 1328, 2018), the last good to 8%. The cores are frozen, so their polarisation is left out. The atoms described are any H, any hydroxyl's O, the nearest metal to any H on metal and, where electrons are trapped, the nearby metal or pair of metals whose spheres gain most s electrons in r²SCAN. Beside an H, those must also match the metals that hold the electrons in our DFT code. If that leaves no O or no metal, the most changed one is added, which is that within 4 Å whose 1s level the defect moves most, up or down. In, Ga and Zn count as bonded to O within 2.65, 2.35 and 2.5 Å, and to H within 2.45, 2.2 and 2.25, and H to O within 1.3.", "film's_making": "The film is modelled by 8 cubic, periodic and stoichiometric cells of 168 atoms, with no surface and no hydrogen of their own. A learned potential cooled each from a melt, at 10 K/ps from 1,900 to 700 K, at no pressure. r²SCAN relaxed the cells to zero pressure, though a cube keeps a shear stress of about 1 GPa, and aged them: it put a vacancy (neutral, and +2) or a proton at each O, or a hydride beside each metal atom, relaxed, undid that and relaxed again, and kept any form that was over 0.04 eV lower with no O–O or metal–metal bond. A wider search can still find lower ones. A sputtered or ALD film isn't made so, and its structure may differ.", "known_errors": "Against PySCF's r²SCAN with all electrons in 11 small molecules, the gradients at In, Ga and Zn were on average 10 to 12% too small with the usual potentials, and 2 to 4% with semicore ones, which free the next s and p shells. With either they were about 4% too small at O, and 3% too large at H. In four cells of amorphous InGaZnO₄, semicore potentials raised In's by 10%, Ga's by 9% and Zn's by 4%. No value here is corrected for that. In five defects' cells with the usual potentials, a cutoff of 600 eV or four k-points moved an element's in r²SCAN by under 1% on average. No larger cell was tried, and no second code has repeated a film.", "lab_check": "Against seven measured couplings of Zn, Ga and O in crystalline oxides and hydroxides, r²SCAN's median miss was 20%, which misses our bar of 15%, LAK's 20% and HSE06's 18%. r²SCAN's were 20 to 26% too small at three Ga, 43% at the one Zn, and up to 17% too large at three O. With semicore potentials, which we tried afterwards, its median miss was 18%. We found none at In or H, or in a film.", "series": "Quadrupole couplings: pairs of H in oxygen vacancies in amorphous InGaZnO₄", "cell": {"name": "cell 1, site 94", "atoms_with_no_defect": "In24 Ga24 Zn24 O96", "side_Å": 12.93, "film's_density_g/cm³": 5.84}, "charge": "+2", "hydrogen_is": "one H on metal and a hydroxyl", "metals_about_the_vacant_site_in_the_perfect_film": "In3", "atoms_within_4_Å_of_the_defect_or_described_below,_by_their_numbers_in_this_cell,_xyz_in_Å": "the vacant site: 0.24 -0.29 0.01; H 167: 0.00 0.00 0.00; H 168: -1.79 -1.59 1.30; O 76: -1.33 -2.31 1.93; O 166: -2.56 -0.72 0.52; In 13: 0.46 1.58 0.68; In 17: -1.37 -0.80 -1.32; O 139: 0.17 -2.21 -1.03; In 3: 2.04 -1.60 -0.54; Ga 29: -2.76 -3.32 2.48; In 2: 0.32 -1.43 2.96; O 127: 0.91 0.52 2.53; O 153: 2.57 0.30 -1.34; O 121: 0.47 2.50 -1.24; Ga 38: -2.70 1.11 1.16; O 114: -4.38 -2.92 1.65; O 126: -2.36 1.16 -1.31; O 162: 1.49 -2.46 1.58; Zn 51: 1.16 1.27 -2.51; O 86: -0.25 0.06 -3.04; In 12: -4.72 -0.98 0.69; O 94: -1.53 2.56 0.82; O 82: -2.14 1.03 2.94; O 88: -2.89 -2.65 4.27; Zn 65: -1.45 2.87 -1.27; In 18: -2.84 -0.33 4.38; Zn 53: 0.63 -4.24 1.40; O 116: -0.77 -0.62 4.61; O 101: 1.72 2.94 1.49; O 85: -0.49 -4.90 0.03; O 105: -2.51 -5.09 2.55; O 131: -4.52 1.03 1.20; O 136: -2.11 -2.51 -2.37; O 72: 3.68 0.79 1.26; O 164: 2.52 -1.86 -2.75; O 118: -4.78 -0.62 3.67", "nuclei": [{"nucleus": "²H of atom 167", "is": "an H on metal", "neighbours_(and_how_many_O_each_metal_has)": "In at 1.78 Å (4 O), In at 2.06 Å (5 O); nearest O at 2.45 and 2.71 Å", "C_Q_MHz": {"r²SCAN": 0.061, "LAK": 0.064, "HSE06": 0.062}, "η": {"r²SCAN": 0.19, "LAK": 0.19, "HSE06": 0.2}}, {"nucleus": "²H of atom 168", "is": "a hydroxyl's H", "neighbours_(and_how_many_O_each_metal_has)": "nearest O at 1.055 and 1.41 Å; its O has Ga at 1.84 Å (4 O), In at 2.13 Å (5 O)", "C_Q_MHz": {"r²SCAN": 0.102, "LAK": 0.097, "HSE06": 0.101}, "η": {"r²SCAN": 0.2, "LAK": 0.22, "HSE06": 0.2}}, {"nucleus": "¹⁷O of atom 76", "is": "a hydroxyl's O", "neighbours_(and_how_many_O_each_metal_has)": "Ga at 1.84 Å (4 O), In at 2.13 Å (5 O); H at 1.055 Å", "from_the_defect_Å": 1.05, "in_the_perfect_film": "Ga at 1.79 Å (4 O), In at 2.05 Å (5 O), Zn at 2.09 Å (5 O)", "moved_from_there_Å": 0.55, "in_the_perfect_film_in_r²SCAN": {"C_Q_MHz": 4.95, "η": 0.84}, "C_Q_MHz": {"r²SCAN": 5.66, "LAK": 5.51, "HSE06": 5.81}, "η": {"r²SCAN": 0.09, "LAK": 0.08, "HSE06": 0.11}}, {"nucleus": "¹¹⁵In of atom 13", "is": "the nearest metal to an H on metal", "neighbours": "O at 2.03, 2.13, 2.17 and 2.22 Å; H at 1.78 Å; nearest metal Zn at 3.02 Å", "from_the_defect_Å": 1.78, "in_the_perfect_film": "O at 2.04, 2.05, 2.13, 2.16 and 2.19 Å; nearest metal Zn at 3.03 Å", "moved_from_there_Å": 0.08, "in_the_perfect_film_in_r²SCAN": {"C_Q_MHz": 323, "η": 0.68}, "C_Q_MHz": {"r²SCAN": 414, "LAK": 410, "HSE06": 433}, "η": {"r²SCAN": 0.82, "LAK": 0.83, "HSE06": 0.83}}], "other_atoms_within_4_Å": {"columns": "the atom (and its neighbours), its distance from the defect in Å, C_Q in MHz in the perfect film in r²SCAN, the same here in r²SCAN, LAK and HSE06, and η here in r²SCAN", "rows": ["O 166 (In2Ga) 1.41 5.19 3.05 2.89 3.18 0.23", "In 17 (5 O and 1 H, was 5 O) 2.06 -173 -176 -173 -188 0.23", "O 139 (In3, was In2Zn) 2.19 3.68 5.50 5.10 5.73 0.41", "In 3 (5 O) 2.30 -161 337 334 355 0.71", "Ga 29 (4 O) 2.30 22.1 16.4 16.6 17.3 0.87", "In 2 (5 O) 2.68 236 -177 -176 -187 0.52", "O 127 (In3Zn) 2.73 -2.24 -2.15 -1.97 -2.33 0.83", "O 153 (In2GaZn) 2.75 1.77 -2.12 -1.98 -2.30 0.47", "O 121 (InZn3) 2.83 -1.23 -1.25 -1.19 -1.27 0.53", "Ga 38 (4 O) 2.86 -15.9 -18.7 -18.8 -19.4 0.11", "O 114 (InGa2) 2.93 5.72 5.76 5.32 5.98 0.07", "O 126 (InGaZn) 2.93 4.64 3.95 3.75 4.10 0.30", "O 162 (In2GaZn) 2.96 -1.84 -1.57 -1.46 -1.69 0.95", "Zn 51 (4 O) 3.04 23.1 27.7 28.1 28.0 0.62", "O 86 (InGaZn2) 3.05 -1.69 -1.50 -1.49 -1.58 0.86", "In 12 (5 O) 3.06 308 292 288 308 0.44", "O 94 (InGaZn2) 3.09 2.37 2.23 2.12 2.34 0.39", "O 82 (InGaZn) 3.11 4.30 4.51 4.17 4.72 0.55", "O 88 (In3Ga) 3.34 2.28 2.59 2.53 2.60 0.15", "Zn 65 (4 O) 3.46 25.0 23.9 24.3 24.4 0.67", "In 18 (5 O) 3.49 -261 -255 -252 -269 0.74", "Zn 53 (4 O, was 5 O) 3.59 -19.9 -23.6 -24.0 -24.8 0.49", "O 116 (In2Zn2) 3.59 1.78 2.14 1.94 2.28 0.46", "O 101 (In2Zn) 3.72 3.34 3.25 2.94 3.46 0.18", "O 85 (InZn2) 3.77 -5.34 5.55 5.07 5.75 0.93", "O 105 (GaZn2) 3.78 4.79 4.64 4.33 4.79 0.60", "O 131 (In2Ga) 3.79 5.63 5.89 5.47 6.13 0.36", "O 136 (In2Ga) 3.80 5.92 5.11 4.83 5.20 0.54", "O 72 (In2Ga) 3.82 4.20 5.22 4.83 5.49 0.48", "O 164 (InGaZn2, was In2GaZn) 3.90 -3.26 -3.82 -3.68 -3.87 0.54", "O 118 (In2Ga) 3.94 3.71 3.51 3.36 3.62 0.94"]}, "run_times": ["r²SCAN ground state, with core levels and field gradients, in VASP, 2 runs (168 to 169 atoms): 514 to 577 s each on 16 vCPUs (AMD EPYC).", "LAK ground state, with core levels and field gradients, in VASP (169 atoms): 1,010 s on 16 vCPUs (AMD EPYC).", "HSE06 ground state, with core levels and field gradients, in VASP (169 atoms): 2,867 s on 16 vCPUs (Intel Xeon)."]}